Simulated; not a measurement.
{"formula": "Zn2TeSe", "space_group": "P3m1", "property": "point defect", "of": {"defect": "Li on Zn's site", "site": ["Zn", "1a", 0, 0, 0]}, "method": {"name": "DD-RSH-CAM supercell at one k-point, with the atoms held where r²SCAN+rVV10 left them after a search in PBEsol, and corrected for its size", "program": "VASP 6.6.1, with our DFT code for the band gap and the permittivities, and pydefect 0.10.1 for the correction", "known_error": "Four deep acceptors' levels were 0.4 to 1.2 eV deeper than measured."}, "notes": ["Only the nearest neighbours are listed, so longer bonds may be left out.", "A shallow level's depth isn't the hybrid's own, since the model takes its mass and permittivity from the study in r²SCAN.", "The remaining notes are on the crystal's structure and ground state.", "Without spin–orbit coupling, a narrow gap in r²SCAN+rVV10 of a compound of Sb, Te, Hg or Tl can be too wide as well as too narrow.", "With spin–orbit coupling a gap in r²SCAN+rVV10 is usually too narrow, so it needn't be nearer the real one than the gap without."], "caution": "Some of these results are doubtful; see the notes after them.", "values": {"host_band_gap_eV": 1.97, "stable_charges": [0, -1], "transition_levels": [{"charges": "0/-1", "above_valence_band_eV": 0.08, "below_conduction_band_eV": 1.89, "kind": "shallow acceptor"}]}, "structure": {"cell": {"a": 4.139, "c": 6.809}, "sites": [["Zn", "1a", 0, 0, 0], ["Zn", "1b", "1/3", "2/3", 0.4679], ["Te", "1a", 0, 0, 0.613], ["Se", "1b", "1/3", "2/3", 0.1092]], "relaxed_in": "r²SCAN+rVV10", "starting_structure": "a calculated one from the Alexandria database"}, "ground_state": {"method": "r²SCAN+rVV10", "program": "our DFT code", "energy_above_hull_meV_per_atom": 36, "magnetic_order": "none"}, "notes_on_the_results": {"notes": ["Charges from +1 to −1 were calculated, in a supercell of 48 atoms whose images lie 10.7 Å apart. There, at one mean-value k-point, away from Γ, VASP relaxed nine defect structures with PBEsol, and then, with r²SCAN+rVV10, the best at each charge that the defect held. A relaxation stops, often at its first step in the second functional, once it is predicted to gain under 4 meV more in the first or 8 meV in the second, and that gain is counted. One that runs out of steps may have up to 50 meV left. The size correction (after Kumagai and Oba) uses a static permittivity of 9.7 to 10.1 by axis. Of two sites it is on the one that is lowest at a charge of −1, by 0.46 eV in PBEsol. Its other charges were started only there, and on another site its levels may differ.", "VASP then ran DD-RSH-CAM on two of the defect's structures and on the perfect cell, with the atoms held. Those are the states that were stable in r²SCAN or might become so, and the hybrid hasn't tested any other charge. The valence-band top is the perfect cell's highest level, moved by r²SCAN's step from its k-point to the true top, and the gap of 2.0 eV is DD-RSH-CAM's by our DFT code. These values leave out spin–orbit coupling, which narrows the ground state's gap by 0.26 eV. DD-RSH-CAM's share of exact exchange falls from 100% at short range to 14% at long range, which is the inverse of the crystal's electronic permittivity, and is half way between at 0.4 Å.", "As the Fermi level rises through the gap, the defect's charge goes from 0 to −1. (0/−1) is shallow: no deeper state of its hole was found, and a hydrogen-like model with a calculated band mass of 0.56 free-electron masses binds it by roughly 0.079 eV. No positive state was found to be stable in the gap.", "Counting from the valence-band top, the study from r²SCAN+rVV10's energies, in HSE06's gap of 1.5 eV, has (0/−1) shallow, about 0.079 eV from the valence-band top by a hydrogen-like model.", "At a charge of −1, it has 3 Se at 2.56 Å and 1 Te at 2.72 Å, where Zn had 3 Se at 2.50 Å and 1 Te at 2.63 Å.", "In DD-RSH-CAM some of the charge is in a band at a charge of 0, so that state is left out.", "These further numbers aren't settled. A state at a charge of 0 isn't counted, since some of the charge is in a band. If it is counted, then by DD-RSH-CAM's own states, at 0 and −1, (0/−1) lies 0.18 eV above the valence-band top. The energy of so spread a hole depends on the cell. At its one k-point, the perfect crystal's highest filled level lies 0.28 eV below the valence-band top, and the hole gains up to 0.24 eV by exchange with itself.", "The remaining notes are on the crystal's structure and ground state.", "Another structure of this formula, one from Alexandria in space group I-42d, lies 22 meV per atom below the crystal."]}, "run_times": {"this_property": ["Our DFT code, r²SCAN DFPT permittivity and Born charges with their ground state (4 atoms, 288 k-points, 972-point k-mesh for the density and further k-points of its own for the field's response): 58 s on 4 vCPUs (AMD EPYC).", "Our DFT code, RPA@r²SCAN dielectric matrix at one q-point with its ground state (4 atoms, 9 k-points, 907 empty bands, 150 eV screening cutoff): 18 s on 16 vCPUs (AMD EPYC).", "Our DFT code, DD-RSH-CAM single point (4 atoms, 196 k-points): 29 s on 16 vCPUs (AMD EPYC).", "Our DFT code, r²SCAN single point, 2 runs (4 atoms): 5 s (144 k-points) and 7 s (450 k-points) on 4 vCPUs (AMD EPYC).", "Our DFT code, r²SCAN single point with band energies, 2 runs (4 atoms, 144 k-points): 5 s (bands at 4 k-points) and 9 s (bands at 82 k-points) on 4 vCPUs (AMD EPYC).", "Our DFT code, HSE06 single point (4 atoms, 196 k-points): 19 s on 16 vCPUs (AMD EPYC).", "Our DFT code, r²SCAN single point with band energies (4 atoms, 240 k-points, bands at 4 k-points): 5 s on 4 vCPUs (AMD EPYC).", "Our DFT code, r²SCAN DFPT Γ-point phonons, permittivity and Born charges with their ground state (4 atoms, 288 k-points, 972-point k-mesh for the density and further k-points of its own for the field's response): 25 s on 16 vCPUs (AMD EPYC).", "pydefect, finite-size charge corrections, 9 runs: 2 to 3 s each on 4 vCPUs (AMD EPYC), summing to 19 s.", "Its runs, timed or not, include those on the perfect crystal, and the semilocal search for the defect's structures."]}}